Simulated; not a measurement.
{"formula": "Na2YIrO6", "space_group": "P2_1/c", "property": "relaxed structure and formation energy", "method": {"name": "r²SCAN", "program": "Our DFT code, and our DFT code for spin–orbit coupling, in r²SCAN's locally collinear form", "known_error": "On oxides and halides in our tests, it missed measured formation enthalpies by 0.07 eV per atom and volumes by 1% on average. Its competing phases and elements may have used any of our builds. Put on one zero, their energies agreed within 0.13 meV per atom in nine of ten, but about one magnetic run in fifty ended in another state."}, "notes": ["A learned potential took the relaxation's first steps, and DFT finished it. No distortion of lower symmetry was looked for, except any that an order of spins or orbitals brings, so the crystal may be unstable against one.", "The values with spin–orbit coupling rest on a further run, with no atom moved and the spins started along c. All the others leave it out. In our tests on six compounds, our DFT code and VASP differed by 0.01 eV per atom on average in the coupling's effect on the formation energy.", "The hull is built from a list of measured and predicted phases of these elements, in the same method. Most of those were relaxed by a learned potential and then loosely by DFT, which in a few left the potential's cell as it was.", "In our tests the cohesive energies of 22 transition metals missed by 0.4 eV per atom on average, and a compound carries its elements' errors in proportion.", "The states at the Fermi level are averaged over about 0.1 eV.", "A label such as O1 counts that element's sites, in the structure's order.", "The formation energy is relative to bcc Na, hcp Y (ferromagnetic in r²SCAN, unlike the real metal; the moments lower that metal by about 40 meV per Y atom), fcc Ir and O₂ molecules.", "Our list of phases has no other structure of this formula, so none was compared.", "Without a U, r²SCAN can turn an insulating oxide or halide with moments into a metal.", "The magnetic orders were compared without spin–orbit coupling, which is strong on Ir, and can change which is lowest.", "r²SCAN can give a metal moments that are too large, or that the real one lacks, and can choose the wrong order."], "structure": {"cell": {"a": 5.556, "b": 5.684, "c": 9.669, "beta": 124.7}, "sites": [["Na", "4e", 0.2605, 0.043, 0.7498], ["Y", "2a", 0, 0, 0], ["Ir", "2d", 0.5, 0, 0.5], ["O", "4e", 0.1801, 0.0276, 0.272], ["O", "4e", 0.2702, 0.6844, 0.0453], ["O", "4e", 0.3725, 0.2253, 0.0504]], "relaxed_in": "r²SCAN", "before_relaxation": {"source": "a calculated one from the Alexandria database", "space_group": "P2_1/c", "cell": {"a": 5.641, "b": 5.747, "c": 9.811, "beta": 124.71}, "sites": [["Na", "4e", 0.2581, 0.0375, 0.7497], ["Y", "2a", 0, 0, 0], ["Ir", "2d", 0.5, 0, 0.5], ["O", "4e", 0.1853, 0.0245, 0.2712], ["O", "4e", 0.2682, 0.6864, 0.0429], ["O", "4e", 0.3661, 0.2257, 0.0474]]}}, "values": {"formation_energy_eV_per_atom": -1.826, "energy_above_hull_meV_per_atom": 48, "cohesive_energy_eV_per_atom": 4.87, "band_gap_eV": 0.0, "states_at_fermi_level_per_eV_per_atom": 0.44, "unenhanced_sommerfeld_coefficient_mJ_per_K2_per_mol_of_atoms": 1.03, "density_g_per_cm3": 5.6, "volume_Å3_per_atom": 12.55, "magnetic_order": "antiferromagnetic", "kind_of_order_is_decided_in_this_method": true, "net_moment_μB_per_formula_unit": 0.0, "formation_energy_with_spin_orbit_eV_per_atom": -1.838, "band_gap_with_spin_orbit_eV": 0.0, "states_at_fermi_level_with_spin_orbit_per_eV_per_atom": 0.37, "dimensions_of_bonding": 3, "is_polar": false, "nearest_neighbours_Å": {"Ir–O": 1.89, "Y–O": 2.22, "Na–O": 2.37}, "neighbours": {"Na": "8 O at 2.37 to 2.81 Å [2 more O at 3.26 to 3.30 Å]", "Y": "6 O (4 at 2.22 and 2 at 2.24 Å) [YO₆ octahedron]", "Ir": "6 O at 1.89 Å [IrO₆ octahedron]", "O1": "1 Ir at 1.89 Å, 1 Y at 2.22 Å and 2 Na at 2.37 and 2.51 Å", "O2": "1 Ir at 1.89 Å, 1 Y at 2.22 Å and 3 Na (1 at 2.39, 1 at 2.69 and 1 at 2.81 Å)", "O3": "1 Ir at 1.89 Å, 1 Y at 2.24 Å and 3 Na (1 at 2.39, 1 at 2.68 and 1 at 2.80 Å)"}, "shortest_distances_of_other_pairs_Å": {"Na–Y": 3.27, "Na–Ir": 3.27, "Na–Na": 3.89, "Y–Ir": 3.97}, "lowest_mixture_of_other_formulas": [{"formula": "Na2IrO4", "space_group": "P-62m", "share_of_atoms": 0.467, "formation_energy_eV_per_atom": -1.275, "structure_is_from": "OQMD"}, {"formula": "Y6IrO12", "space_group": "R-3", "share_of_atoms": 0.317, "formation_energy_eV_per_atom": -3.258, "structure_is_from": "Alexandria"}, {"formula": "Na4IrO5", "space_group": "P-1", "share_of_atoms": 0.167, "formation_energy_eV_per_atom": -1.471, "structure_is_by_analogy": true}, {"formula": "O2", "space_group": "C2/m", "share_of_atoms": 0.05, "formation_energy_eV_per_atom": -0.028, "structure_is_from": "the Materials Project"}], "energy_above_that_mixture_meV_per_atom": 48}, "notes_on_the_results": {"notes": ["Through its 8 O, Na shares faces with 1 Y and 1 Ir, edges with 4 Na, 2 Y and 2 Ir, and corners with 6 Na, 1 Y and 1 Ir. Through its 6 O, Y shares faces with 2 Na, edges with 4 Na, and corners with 2 Na and 6 Ir. Through its 6 O, Ir shares faces with 2 Na, edges with 4 Na, and corners with 2 Na and 6 Y.", "The spins' common axis was held where it started, and another may be lower in energy.", "With spin–orbit coupling, Ir's spin density can point many ways within each atom, and r²SCAN has no unique form for that. The run with it takes the locally collinear form, which follows the spin's direction at each point. The gap and Ir's spin can depend strongly on that choice, and on the code. The projected form, which is our DFT code's default and takes only the spin along one axis, tends to give narrower gaps, and the multicollinear form wider ones. None is known to be the most accurate. We haven't tested this form's energies or densities of states against another code."]}, "run_times": {"relaxation_and_ground_state": ["The learned potential PET-MAD, first guess at the structure, which DFT may not use (20 atoms): 19 s on 4 vCPUs (AMD EPYC).", "Our DFT code, r²SCAN single point, 2 runs (20 atoms): 16 s (72 k-points, light settings) and 25 s (36 k-points, spin-polarised) on 4 vCPUs (Intel Xeon).", "Our DFT code, r²SCAN single point, 13 runs (spin-polarised): from 7 s (20 atoms, 72 k-points, light settings) to 86 s (40 atoms, 200 k-points) on 16 vCPUs, summing to 5.8 min.", "Our DFT code, r²SCAN relaxation, 2 runs (spin-polarised): 26 s (20 atoms, 150 k-points, 5 steps) and 65 s (40 atoms, 80 k-points, 6 steps) on 16 vCPUs (Intel Xeon).", "Our DFT code, r²SCAN single point with band energies (40 atoms, 200 k-points, bands at 162 k-points, spin-polarised): 2.2 min on 16 vCPUs (Intel Xeon).", "Our DFT code, r²SCAN single point (40 atoms, 45 k-points, with the density of states on a finer mesh, spin-polarised): 78 s on 16 vCPUs (Intel Xeon).", "Our DFT code, r²SCAN+SOC single point (40 atoms, 45 k-points, with the density of states on a finer mesh): 6.9 min on 16 vCPUs (Intel Xeon).", "Together these used 4.8 vCPU-hours."]}}